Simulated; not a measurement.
{"formula": "Mg18In11", "space_group": "Cm", "property": "relaxed structure and formation energy", "method": {"name": "r²SCAN", "program": "dft", "known_error": "On alloys and other crystals with few anions or none in our tests, it missed measured formation enthalpies by 0.05 eV per atom and volumes by 1.5% on average. Its competing phases and elements may have used any of our builds. Put on one zero, their energies agreed within 0.13 meV per atom in nine of ten, but about one magnetic run in fifty ended in another state."}, "notes": ["A learned potential took the relaxation's first steps, and DFT finished it. No distortion of lower symmetry was looked for, except any that an order of spins or orbitals brings, so the crystal may be unstable against one.", "The hull is built from a list of measured and predicted phases of these elements, in the same method. Most of those were relaxed by a learned potential and then loosely by DFT, which in a few left the potential's cell as it was.", "The states at the Fermi level are averaged over about 0.1 eV.", "A label such as Mg1 counts that element's sites, in the structure's order.", "The formation energy is relative to hcp Mg and tetragonal In.", "Our list of phases has no other structure of this formula, so none was compared."], "values": {"formation_energy_eV_per_atom": -0.083, "energy_above_hull_meV_per_atom": 48, "cohesive_energy_eV_per_atom": 2.06, "band_gap_eV": 0.0, "states_at_fermi_level_per_eV_per_atom": 0.35, "unenhanced_sommerfeld_coefficient_mJ_per_K2_per_mol_of_atoms": 0.81, "density_g_per_cm3": 4.22, "volume_Å3_per_atom": 23.09, "magnetic_order": "none", "dimensions_of_bonding": 3, "is_polar": true, "nearest_neighbours_Å": {"Mg–In": 2.85, "Mg–Mg": 2.98}, "neighbours": {"Mg1": "6 Mg (3 at 3.18, 1 at 3.28 and 2 at 3.72 Å) and 8 In at 3.25 to 3.63 Å", "Mg2": "5 Mg (2 at 3.21, 2 at 3.28 and 1 at 3.45 Å) and 11 In at 3.39 to 3.61 Å", "Mg3": "9 Mg at 2.98 to 3.63 Å and 4 In (2 at 3.05 and 2 at 3.27 Å)", "Mg4": "6 Mg at 3.14 to 3.64 Å and 8 In at 3.30 to 3.65 Å", "Mg5, Mg7 and Mg11": "5 In at 2.92 to 3.24 Å and 7 Mg at 3.18 to 3.38 Å", "Mg6": "3 In (1 at 2.85 and 2 at 2.93 Å) and 9 Mg at 2.98 to 3.64 Å [distorted icosahedron]", "Mg8": "4 In at 2.94 to 3.21 Å and 8 Mg at 3.17 to 3.36 Å", "Mg9": "5 In at 2.91 to 3.25 Å and 8 Mg at 3.17 to 3.72 Å", "Mg10": "5 Mg at 3.17 to 3.25 Å and 8 In at 3.21 to 3.79 Å [3 more Mg at 3.77 to 3.80 Å]", "Mg12": "4 In at 2.93 to 3.27 Å and 8 Mg at 3.08 to 3.33 Å", "In1": "9 Mg at 2.85 to 3.39 Å and 2 In at 3.07 Å", "In2 and In5": "9 Mg at 2.91 to 3.73 Å and 3 In at 2.92 to 3.07 Å [distorted icosahedron]", "In3 and In6": "3 In at 2.94 to 3.07 Å and 8 Mg at 2.93 to 3.48 Å", "In4": "10 Mg at 2.92 to 3.65 Å and 2 In at 2.94 and 3.02 Å"}, "lowest_mixture_of_other_formulas": [{"formula": "Mg2In", "space_group": "P-62m", "share_of_atoms": 0.724, "formation_energy_eV_per_atom": -0.13, "structure_is_from": "the Materials Project"}, {"formula": "MgIn", "space_group": "P4/mmm", "share_of_atoms": 0.276, "formation_energy_eV_per_atom": -0.136, "structure_is_from": "the Materials Project"}], "energy_above_that_mixture_meV_per_atom": 48}, "structure": {"cell": {"a": 11.005, "b": 15.543, "c": 9.515, "beta": 124.63}, "sites": [["Mg", "2a", 0, 0, 0], ["Mg", "2a", -0.0016, 0, 0.3435], ["Mg", "2a", 0.3119, 0, 0.0507], ["Mg", "2a", 0.338, 0, 0.6869], ["Mg", "2a", 0.5908, 0, 0.6165], ["Mg", "2a", 0.6206, 0, 0.1448], ["Mg", "4b", 0.0054, 0.2982, 0.6465], ["Mg", "4b", 0.0384, 0.3574, 0.3314], ["Mg", "4b", 0.1944, 0.2013, 0.0254], ["Mg", "4b", 0.3258, 0.3317, 0.3352], ["Mg", "4b", 0.3341, 0.346, 0.7376], ["Mg", "4b", 0.4349, 0.1574, 0.9357], ["In", "2a", 0.7946, 0, 0.5088], ["In", "4b", 0.0896, 0.0971, 0.7226], ["In", "4b", 0.184, 0.1913, 0.5328], ["In", "4b", 0.2043, 0.4028, 0.9489], ["In", "4b", 0.2842, 0.094, 0.3389], ["In", "4b", 0.4887, 0.3117, 0.1409]], "relaxed_in": "r²SCAN", "before_relaxation": {"source": "a guess, made by putting other elements into another crystal's structure, and relaxing or resizing it with learned potentials", "space_group": "Cm", "cell": {"a": 10.896, "b": 15.576, "c": 9.519, "beta": 124.56}, "sites": [["Mg", "2a", 0, 0, 0], ["Mg", "2a", 0, 0, 0.3439], ["Mg", "2a", 0.314, 0, 0.0533], ["Mg", "2a", 0.3415, 0, 0.6896], ["Mg", "2a", 0.5935, 0, 0.6182], ["Mg", "2a", 0.6233, 0, 0.1453], ["Mg", "4b", 0.0119, 0.2981, 0.6503], ["Mg", "4b", 0.0407, 0.3595, 0.3332], ["Mg", "4b", 0.1975, 0.2003, 0.0242], ["Mg", "4b", 0.3273, 0.3298, 0.3356], ["Mg", "4b", 0.3377, 0.3451, 0.7403], ["Mg", "4b", 0.4372, 0.1582, 0.9355], ["In", "2a", 0.7973, 0, 0.5089], ["In", "4b", 0.093, 0.0967, 0.7219], ["In", "4b", 0.1874, 0.1923, 0.5335], ["In", "4b", 0.21, 0.4029, 0.952], ["In", "4b", 0.2856, 0.0937, 0.3403], ["In", "4b", 0.4934, 0.3095, 0.1448]]}}, "notes_on_the_results": {"notes": ["The relaxed crystal is itself among the listed phases, one built by analogy with a form of Mg₁₈Al₁₁.", "No moments survive from a start with parallel spins."]}, "run_times": {"relaxation_and_ground_state": ["The learned potential PET-MAD, first guess at the structure, which DFT may not use (29 atoms): 15 s on 4 vCPUs (AMD EPYC).", "r²SCAN single point, 4 runs (29 atoms): from 28 s (60 k-points, light settings) to 83 s (60 k-points, spin-polarised, light settings) on 16 vCPUs (Intel Xeon), summing to 3.8 min.", "r²SCAN relaxation, 2 runs (29 atoms, 5 steps): 56 s (160 k-points) and 88 s (60 k-points) on 16 vCPUs.", "r²SCAN single point with band energies (29 atoms, 4×4×4 k-mesh, bands at 121 k-points): 56 s on 16 vCPUs (AMD EPYC).", "Together these used 1.9 vCPU-hours."]}}